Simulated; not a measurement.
{"formula": "Cu2CdGeSe2S2", "space_group": "C2", "property": "point defect", "of": {"defect": "Sm on Cd's site"}, "method": {"name": "r²SCAN supercell at one k-point, searched from several starting structures in PBEsol, corrected for its size, and set against HSE06's band edges, with the 4f electrons of Sm held in the core, as many as Sm³⁺ has", "program": "VASP 6.6.1, with our DFT code for the band edges and the permittivity, and pydefect 0.10.1 for the correction", "known_error": "This sort of defect wasn't checked systematically, but donors' levels deeper than 0.1 eV were 0.4 eV from measured ones on average, and anion vacancies' 0.6 eV; any level at which the 4f shell of Sm gains or loses an electron is missing, and so is any charge that needs one; formation energies were 0.5 eV off for Schottky and Frenkel pairs, nearly all in halides, and a like calculation of neutral oxygen vacancies was 0.8 eV off."}, "notes": ["The 4f electrons of Sm are held in the core, so any band edge, level or trapping that they would bring is left out.", "Only the nearest neighbours are listed, so longer bonds may be left out.", "The remaining notes are on the crystal's structure and ground state.", "r²SCAN puts Cu's and Ag's filled d levels too high, so such a compound's gap is typically 0.6 to 1.1 eV too narrow, and can close."], "caution": "Some of these results are doubtful; see the notes after them.", "structure": {"cell": {"a": 12.092, "b": 5.626, "c": 5.64, "beta": 117.02}, "sites": [["Cu", "4c", 0.2505, 0, 0.2798], ["Cd", "2a", 0, 0.4955, 0], ["Ge", "2b", 0, 0.015, 0.5], ["Se", "4c", 0.1381, 0.7775, 0.8663], ["S", "4c", 0.1313, 0.2344, 0.4021]], "relaxed_in": "r²SCAN", "starting_structure": "a calculated one from the Open Quantum Materials Database"}, "values": {"host_band_gap_eV": 1.2, "stable_charges": [1, 0], "transition_levels": [{"charges": "+1/0", "above_valence_band_eV": 1.19, "below_conduction_band_eV": 0.01, "kind": "shallow donor"}], "formation_energy_with_fermi_level_at_valence_band_top_eV": {"+1": 0.83, "0": 2.02, "-1": 3.76}, "formation_energy_with_fermi_level_in_mid_gap_eV": 1.43, "growth_for_these_energies": {"favours_the_defect": "most", "chemical_potentials_from_elements_at_0_K_eV": {"Sm": -5.11, "Cd": -1.05}, "in_equilibrium_with": ["the phases into which the crystal would decompose, in its place", "elemental Ge", "solid CdSe from the Materials Project", "solid GeSe₂ from the Materials Project", "solid Cu₅Ge₂S₇ (structure by analogy)", "solid Cu₅Ge₂Se₇ (structure by analogy)", "solid Sm₃CuGeS₇ from the Materials Project"]}}, "ground_state": {"method": "r²SCAN", "program": "our DFT code", "energy_above_hull_meV_per_atom": 12, "magnetic_order": "none"}, "notes_on_the_results": {"notes": ["Charges from +1 to −1 were calculated, in a supercell of 48 atoms whose images lie 10.4 Å apart. There, at one mean-value k-point, away from Γ, VASP relaxed twelve defect structures with PBEsol, and then, with r²SCAN, the best at each charge that the defect held. A relaxation stops, often at its first step in the second functional, once it is predicted to gain under 4 meV more in the first or 8 meV in the second, and that gain is counted. One that runs out of steps may have up to 50 meV left. The size correction (after Kumagai and Oba) uses a static permittivity of 11.2 to 11.5 by axis, from our DFT code's perturbation theory with r²SCAN. That functional gives this crystal a direct gap of only 0.44 eV, so the permittivity is a rough one, from a coarse k-mesh that avoids the points of high symmetry.", "Aligned by the mean electrostatic potential, HSE06's valence-band top lies 0.59 eV below r²SCAN's, and its conduction-band bottom 0.15 eV above r²SCAN's, whose gap is 0.46 eV with the supercell's settings. Unless it is said below, a deep level stays put while those edges move, so its depth changes by that edge's shift.", "The level (+1/0) is shallow: no deeper state of its electron was found by a search that began in PBEsol, and a hydrogen-like model with a calculated band mass of 0.12 free-electron masses binds it by roughly 0.013 eV. No negative state was found to be stable in the gap (though the crossing (+1/−1) lies only 0.26 eV inside the conduction band).", "At a charge of +1, it has 2 S at 2.65 to 2.71 Å and 2 Se at 2.76 to 2.99 Å, where Cd had 2 S at 2.56 Å and 2 Se at 2.65 Å, and lies 0.7 Å off the site.", "At a charge of −1 it or the atoms near it can rearrange, but the best such structure that was found misses being stable by 0.54 eV where it comes nearest: it has 2 S at 2.68 Å, 3 Se at 2.70 to 3.33 Å and 1 Cu at 3.22 Å, where Cd had 2 S at 2.56 Å and 2 Se at 2.65 Å, and lies 0.8 Å off the site, and one Se atom has moved 0.8 Å towards the defect's site.", "The competing phases have Sm only as trivalent, so a real phase with another valence could raise the defect's least cost. These energies put the crystal 12 meV per atom above its competing phases of other formulas, which is within the functional's error, so it is taken as level with them, which narrows the chemical potentials' range or fixes them."]}, "run_times": {"this_property": ["Our DFT code, r²SCAN single point (8 atoms, 60 k-points): 11 s on 4 vCPUs (Intel Xeon 6975P-C).", "Our DFT code, HSE06 single point with band energies (8 atoms, 5×5×5 k-mesh, bands at 2 k-points): 2.0 min on 16 vCPUs (AMD EPYC).", "Our DFT code, r²SCAN single point with band energies (8 atoms, 5×5×5 k-mesh, bands at 4 k-points): 14 s on 4 vCPUs (AMD EPYC).", "Our DFT code, r²SCAN DFPT permittivity and Born charges with their ground state (8 atoms, 48 k-points): 1.8 min on 16 vCPUs (AMD EPYC).", "Our DFT code, r²SCAN DFPT Γ-point phonons with their ground state (8 atoms, 48 k-points): 12 min on 16 vCPUs (AMD EPYC).", "pydefect, finite-size charge corrections, 10 runs: 2 s each on 4 vCPUs (Intel Xeon), summing to 20 s.", "Its runs, timed or not, include those on the perfect crystal, and any on an element, but not those behind its hull of competing phases."]}}